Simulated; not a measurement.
{"formula": "Bi", "space_group": "R-3m", "property": "sound speeds, the Debye temperature, and rough estimates of the thermal conductivity", "method": {"name": "Christoffel's equation for sound, starting from the crystal as relaxed in revPBE+D3", "program": "dft", "run_in": "revPBE+D3", "by_quantity": ["Debye temperature, longitudinal speed of sound, transverse speed of sound: revPBE+D3, from the elastic constants"], "in_general": "The elastic constants, from strained cells in the ground state's own method, give the speeds and the Debye temperature. Cahill's model gives the conductivity of a glass, and Slack's formula a rough one for the crystal, with no scattering calculated and the anharmonicity guessed from Poisson's ratio. In our test on 51 measured crystals, with r²SCAN's elastic constants, Slack's was typically off by a factor of 2.6, either way. The ground state's own program gives the stresses. Our own scripts fit the elastic constants to them, and apply the published formulas."}, "values": {"longitudinal_sound_speed_of_a_polycrystal_in_km/s": 2.64, "shear_sound_speed_of_a_polycrystal_in_km/s": 1.45, "Debye_mean_of_the_sound_speeds_in_km/s": 1.54, "highest_sound_speed_in_any_direction_in_km/s": 3.18, "lowest_sound_speed_in_any_direction_in_km/s": 1.08, "acoustic_impedance_of_a_polycrystal_in_MRayl": 27.1, "Debye_temperature_from_the_elastic_constants_in_K": 142, "least_lattice_thermal_conductivity_at_300_K_by_Cahill's_model_in_W/(m_K)": 0.29, "lattice_thermal_conductivity_at_300_K_by_Slack's_formula_in_W/(m_K)": null}, "structure": {"cell": {"a": 4.513, "c": 11.506}, "sites": [["Bi", "6c", 0, 0, 0.2384]], "relaxed_in": "revPBE+D3", "starting_structure": "a measured one from the Crystallography Open Database"}, "notes_on_the_results": {"notes": ["Sound, from the elastic constants by the DFT code's revPBE+D3: in a polycrystal 2.64 km/s lengthwise and 1.45 in shear, from a bulk modulus of 43.0 GPa, a shear modulus of 21.5 GPa and a density of 10.26 g/cm³. Its acoustic impedance is 27.1 MRayl.", "The three waves' speeds in km/s are 2.92, 2.07 and 1.08 along a; 2.21, 1.55 and 1.55 along c. Over all directions they range from 1.08 to 3.18.", "Debye temperature: 142 K, from a mean speed of 1.54 km/s, which is over the single crystal's directions and weights the slowest waves most.", "Cahill's model gives 0.29 W/(m K) at 300 K for the conductivity that its lattice would have as a glass, which is roughly the least that it could have.", "In revPBE+D3 it is a metal, whose electrons carry and scatter heat, so Slack's estimate is left out."]}, "run_times": {"this_calculation": ["revPBE+D3 relaxation in a fixed cell for the elastic constants, 4 runs (2 atoms, 18×18×18 k-mesh): from 22 s to 42 s (both of those: 5 steps) on 16 vCPUs (AMD EPYC), summing to 2.4 min."]}}